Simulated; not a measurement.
{"formula": "Cu3VS4", "space_group": "P-43m", "property": "point defect", "of": {"defect": "Cu on V's site"}, "method": {"name": "DD-RSH-CAM supercell at one k-point, with the atoms held where r²SCAN left them after a search in PBEsol, and corrected for its size", "program": "VASP 6.6.1, with our DFT code for the band gap and the permittivities, and pydefect 0.10.1 for the correction", "known_error": "This sort of defect wasn't checked systematically, but donors' levels deeper than 0.1 eV were 0.4 eV from measured ones on average, and anion vacancies' 0.2 eV."}, "notes": ["Each charge's spin was chosen in PBEsol, at a k-point that splits degenerate levels, so a higher one may be the true one. Only the nearest neighbours are listed, so longer bonds may be left out.", "The remaining notes are on the crystal's structure and ground state.", "r²SCAN puts Cu's and Ag's filled d levels too high, so such a compound's gap is typically 0.6 to 1.1 eV too narrow, and can close."], "caution": "Some of these results are doubtful; see the notes after them.", "values": {"host_band_gap_eV": 2.66, "stable_charges": null, "transition_levels": [{"charges": "+1/0", "above_valence_band_eV": null, "below_conduction_band_eV": null}, {"charges": "0/-1", "above_valence_band_eV": null, "below_conduction_band_eV": null}, {"charges": "-1/-2", "above_valence_band_eV": null, "below_conduction_band_eV": null}]}, "structure": {"cell": {"a": 5.375}, "sites": [["Cu", "3c", 0, 0.5, 0.5], ["V", "1b", 0.5, 0.5, 0.5], ["S", "4e", 0.2632, 0.2632, 0.2632]], "relaxed_in": "r²SCAN", "starting_structure": "a measured one from the Crystallography Open Database"}, "ground_state": {"method": "r²SCAN", "program": "our DFT code", "energy_above_hull_meV_per_atom": 0, "magnetic_order": "none"}, "notes_on_the_results": {"notes": ["Charges from +2 to −4 were calculated, in a supercell of 64 atoms whose images lie 10.8 Å apart. There, at one mean-value k-point, away from Γ, VASP relaxed 19 defect structures with PBEsol, and then, with r²SCAN, the best at each charge that the defect held. A relaxation stops, often at its first step in the second functional, once it is predicted to gain under 4 meV more in the first or 8 meV in the second, and that gain is counted. One that runs out of steps may have up to 50 meV left. The size correction (after Kumagai and Oba) uses a static permittivity of 7.2.", "VASP then ran DD-RSH-CAM on seven of the defect's structures and on the perfect cell, with the atoms held. Those are the states that were stable in r²SCAN or might become so, and the hybrid hasn't tested any other charge. The valence-band top is the perfect cell's highest level, moved by r²SCAN's step from its k-point to the true top, and the gap of 2.7 eV is DD-RSH-CAM's by our DFT code. DD-RSH-CAM's share of exact exchange falls from 100% at short range to 15% at long range, which is the inverse of the crystal's electronic permittivity, and is half way between at 0.4 Å. Where a band edge is made of d levels whose shell isn't full, DD-RSH-CAM's gap can be far too wide: by 1 to 3 eV in the monoxides from MnO to NiO (Liu et al., 2020, J. Phys.: Condens. Matter 32, 015502). In our tests it is 0.7 eV too wide in TiO₂, whose shell is empty, and in LiCoO₂, whose cobalt has no moment, it is 6.5 eV where HSE06 gives 4.2. In our tests DD-RSH-CAM gives Cu₂O its measured gap, but makes those of CuCl, CuBr and CuI 0.5 to 0.8 eV too wide.", "As the Fermi level rises through the gap, the defect's charge seems to go from +1 to 0, then −1, then −2. (+1/0) isn't settled, and came out 0.86 eV above the valence-band top and 1.80 eV below the conduction-band bottom. (0/−1) isn't settled, and came out 1.21 eV above the valence-band top and 1.45 eV below the conduction-band bottom. (−1/−2) isn't settled, and came out 2.16 eV above the valence-band top and 0.50 eV below the conduction-band bottom.", "Counting from the valence-band top, the study from r²SCAN's energies, in HSE06's gap of 2.0 eV, has (+1/0) at 0.33 eV; (0/−1) at 0.96 eV; (−1/−2) at 1.97 eV. That puts (+1/0) 1.70 eV, (0/−1) 1.07 eV and (−1/−2) 0.07 eV below HSE06's conduction-band bottom.", "At a charge of −2, with two unpaired electrons and 52% of the atoms' spin on one Cu and three S, it has 4 S at 2.32 Å and 6 Cu at 2.57 to 2.71 Å, where V had 4 S at 2.20 Å and 6 Cu at 2.69 Å. At a charge of −1, with three unpaired electrons and 61% of the atoms' spin on one Cu and four S, it has 4 S at 2.29 Å and 6 Cu at 2.65 Å, where V had 4 S at 2.20 Å and 6 Cu at 2.69 Å. At a charge of 0, with two unpaired electrons and 57% of the atoms' spin on two Cu and two S, it has 4 S at 2.26 Å and 6 Cu at 2.64 to 2.67 Å, where V had 4 S at 2.20 Å and 6 Cu at 2.69 Å. At a charge of +1, with one unpaired electron and 63% of the atoms' spin on four Cu, it has 4 S at 2.25 Å and 6 Cu at 2.63 to 2.67 Å, where V had 4 S at 2.20 Å and 6 Cu at 2.69 Å.", "At a charge of +1, DD-RSH-CAM leaves a force of 1.5 eV/Å, net of any in the perfect cell, on an atom, so that state might gain up to some tenths of an eV by relaxing.", "Where Cu has a partly filled d or f shell, its levels are less sure, since its structures and spins are r²SCAN's, and a hybrid too can misplace such a shell. At a charge of +1 the host's own atoms have taken moments in the hybrid, which the runs without spin lack. That can make it far too stable, so these levels and energies can't be trusted."]}, "run_times": {"this_property": ["Our DFT code, r²SCAN DFPT permittivity and Born charges with their ground state (8 atoms, 5×5×5 k-mesh, further k-points of its own for the field's response): 15 s on 4 vCPUs (AMD EPYC).", "Our DFT code, RPA@r²SCAN dielectric matrix at one q-point with its ground state (8 atoms, 4 k-points, 648 empty bands, 150 eV screening cutoff): 11 s on 16 vCPUs (AMD EPYC).", "Our DFT code, DD-RSH-CAM single point (8 atoms, 5×5×5 k-mesh): 27 s on 16 vCPUs (AMD EPYC).", "Our DFT code, DD-RSH-CAM's screened stand-in single point with band energies (8 atoms, 5×5×5 k-mesh, bands at 4 k-points): 74 s on 16 vCPUs (AMD EPYC).", "Our DFT code, r²SCAN single point (8 atoms, 54 k-points): 7 s on 4 vCPUs (AMD EPYC).", "Our DFT code, HSE06 single point with band energies (8 atoms, 5×5×5 k-mesh, bands at 4 k-points): 64 s on 16 vCPUs (AMD EPYC).", "Our DFT code, r²SCAN single point with band energies (8 atoms, 128 k-points, bands at 4 k-points): 7 s on 4 vCPUs (AMD EPYC).", "Our DFT code, r²SCAN DFPT Γ-point phonons, permittivity and Born charges with their ground state (8 atoms, 5×5×5 k-mesh, further k-points of its own for the field's response): 19 s on 16 vCPUs (AMD EPYC).", "pydefect, finite-size charge corrections, 27 runs: 2 to 5 s each on 4 vCPUs, summing to 63 s.", "Its runs, timed or not, include those on the perfect crystal, and the semilocal search for the defect's structures."]}}